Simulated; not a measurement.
{"formula": "Cu6VWSe8", "space_group": "F-43m", "property": "Bader charges", "method": {"name": "r²SCAN, with Bader's analysis of the density", "program": "our DFT code", "known_error": "In our tests on over 100 crystals, our DFT code's and VASP's mean charges of an element differed by 0.01 e in the median, and by about 0.3 e at most, in perchlorates, where our DFT code's match a calculation with all the electrons."}, "notes": ["Sites are numbered by element in the order of the structure's list, and are given only where an element's atoms differ by 0.05 e or more.", "A Bader charge is not an oxidation state: in a salt it's usually smaller, and in an alloy it also counts how the atoms share the space.", "Our own script averages the atoms' charges, and gives any maximum of the density on a bond between two like atoms of a non-metal or metalloid to those atoms.", "The values leave out spin–orbit coupling.", "The remaining notes are on the crystal's structure and ground state.", "r²SCAN can choose the wrong magnetic order, or give one to a crystal that really has none."], "caution": "The crystal's structure or ground state is in some doubt; see the notes after the results.", "structure": {"cell": {"a": 11.235}, "sites": [["Cu", "24f", 0.2509, 0, 0], ["V", "4a", 0, 0, 0], ["W", "4b", 0.5, 0.5, 0.5], ["Se", "16e", 0.1226, 0.1226, 0.1226], ["Se", "16e", 0.623, 0.623, 0.623]], "relaxed_in": "r²SCAN", "starting_structure": "a calculated one, made by putting other elements into a structure from the Materials Project or the Crystallography Open Database and relaxing it with the learned potential PET-OMat"}, "values": {"mean_charges_e": {"Cu": 0.39, "V": 1.33, "W": 1.26, "Se": -0.62}, "charges_of_unlike_sites_e": {"Se1": -0.71, "Se2": -0.53}, "mean_basin_volumes_Å3": {"Cu": 14.6, "V": 10.4, "W": 15.5, "Se": 30.1}}, "ground_state": {"method": "r²SCAN", "program": "our DFT code", "energy_above_hull_meV_per_atom": 25, "magnetic_order": "ferromagnetic", "kind_of_order_is_decided_in_this_method": false}, "notes_on_the_results": {"notes": ["The remaining notes are on the crystal's structure and ground state.", "A distortion to a lower symmetry strains the crystal by up to 0.9% and shifts atoms by up to 0.03 Å, which is averaged out in the structure that is given.", "The ground state's band edges weren't searched for again with spin–orbit coupling, so its gap with that may be too wide.", "Calculated moments can open a gap as narrow as this crystal's in one that is really a metal, as r²SCAN's do in TaSe₂, though a real gap may also be wider."]}, "run_times": {"this_property": ["Our DFT code, r²SCAN single point with Bader charges (32 atoms, 64 k-points, spin-polarised): 3.3 min on 16 vCPUs (AMD EPYC)."]}}